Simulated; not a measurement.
{"formula": "Sc6RuPd", "space_group": "I4/mmm", "property": "Bader charges", "method": {"name": "r²SCAN, with Bader's analysis of the density", "program": "our DFT code", "known_error": "In our tests on over 100 crystals, our DFT code's and VASP's mean charges of an element differed by 0.01 e in the median, and by about 0.3 e at most, in perchlorates, where our DFT code's match a calculation with all the electrons."}, "notes": ["Sites are numbered by element in the order of the structure's list, and are given only where an element's atoms differ by 0.05 e or more.", "A Bader charge is not an oxidation state: in a salt it's usually smaller, and in an alloy it also counts how the atoms share the space.", "Our own script averages the atoms' charges, and gives any maximum of the density on a bond between two like atoms of a non-metal or metalloid to those atoms.", "Electrons between the atoms, as in an electride, count as an atom's unless the density has a maximum there.", "The remaining notes are on the crystal's structure and ground state.", "r²SCAN can give a metal moments that are too large, or that the real one lacks, and can choose the wrong order."], "values": {"mean_charges_e": {"Sc": 0.75, "Ru": -2.5, "Pd": -2.03}, "charges_of_unlike_sites_e": {"Sc1": -0.03, "Sc2": 1.15}, "mean_basin_volumes_Å3": {"Sc": 18.3, "Ru": 31.4, "Pd": 28.0}}, "structure": {"cell": {"a": 4.663, "c": 15.563}, "sites": [["Sc", "4e", 0, 0, 0.2465], ["Sc", "8g", 0, 0.5, 0.0999], ["Ru", "2a", 0, 0, 0], ["Pd", "2b", 0, 0, 0.5]], "relaxed_in": "r²SCAN", "starting_structure": "a calculated one from the Alexandria database"}, "ground_state": {"method": "r²SCAN", "program": "our DFT code", "energy_above_hull_meV_per_atom": 74, "magnetic_order": "ferromagnetic"}, "run_times": {"this_property": ["Our DFT code, r²SCAN single point with Bader charges (8 atoms, 512 k-points, spin-polarised): 78 s on 4 vCPUs (Intel Xeon)."]}}